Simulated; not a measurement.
{"formula": "LaCuSe2", "space_group": "P2_1/c", "property": "lattice thermal conductivity", "of": {"temperature_K": 600}, "method": {"name": "the phonons' Boltzmann equation with three-phonon, four-phonon and isotope scattering, and wave-like tunnelling between branches, on forces from r²SCAN+rVV10", "program": "The DFT code, phono3py 4.13 and FourPhonon 1.3, with our own scripts for the force constants", "known_error": "In our tests near 300 K, some in PBEsol, crystals that were too anharmonic for this method or had imaginary modes came out at 0.3 to 4 times the measured value."}, "notes": ["The crystal is taken as perfectly ordered, and any mixing of its elements on one kind of site, as in a solid solution, would usually lower the conductivity, and greatly if their masses differ widely.", "An element's sites are numbered in the order in which the structure lists them.", "Wavevectors q are in the reciprocal axes of the conventional cell.", "The remaining notes are on the crystal's structure and ground state.", "A crystal with this formula and space group has been made, but this one began from another, predicted structure, and needn't have the same arrangement of atoms.", "r²SCAN+rVV10 puts Cu's and Ag's filled d levels too high, so such a compound's gap is typically 0.6 to 1.1 eV too narrow, and can close."], "caution": "Some of these results are doubtful; see the notes after them.", "values": {"conductivity_W_per_m_K": null}, "structure": {"cell": {"a": 6.796, "b": 7.114, "c": 8.148, "beta": 107.51}, "sites": [["La", "4e", 0.2704, 0.2143, 0.4436], ["Cu", "4e", 0.2411, 0.7363, 0.6755], ["Se", "4e", 0.06, 0.7079, 0.8828], ["Se", "4e", 0.5004, 0.0084, 0.2294]], "relaxed_in": "r²SCAN+rVV10", "starting_structure": "a calculated one from the Alexandria database"}, "ground_state": {"method": "r²SCAN+rVV10", "program": "dft", "energy_above_hull_meV_per_atom": 46, "magnetic_order": "none"}, "notes_on_the_results": {"notes": ["The conductivity isn't settled, since in displacements as large as thermal motion's at 600 K the cubic forces are 31.9% of the harmonic ones, and we trust force constants of the lattice at rest only up to 30%. The fitted force constants give no imaginary phonon.", "Its phonons' widths are on average 15.9% of their frequencies, counting none as over 100%, where we trust this perturbation theory only up to 8%. The solution itself came to 0.53 W/(m K), as a mean over directions. That and the figures below may be far off, and count as no values. In our tests, crystals that were too anharmonic mostly came out at 0.4 to 0.9 times their measured conductivities, but CuI at 4 times. The force constants were fitted to the forces in 86 randomly displaced supercells, without the long-range forces of Born charges, which couldn't be calculated.", "By direction, the solution came to 0.48 W/(m K) along a, 0.36 along b and 0.80 along c, and its principal values are 0.36, 0.45 and 0.80. The lowest lies along b.", "The heat capacity is 1.75 MJ/(m³ K). In displacements as large as classical thermal motion's, the cubic forces are 32% of the harmonic ones. The strongest bonds set that figure, which says little of a loosely held atom. Over all the modes, most of which carry little heat, the phonons' widths are on average 15.9% of their frequencies. Four-phonon collisions make 29% of the scattering of those that carry the heat.", "Half of the heat is carried by phonons below 35 cm⁻¹, and nine tenths below 123, in a spectrum that reaches 238. Half is carried by free paths of over 2.5 nm, in modes that hold 0.90% of the heat capacity. Half is carried by phonons that are faster than 1.7 km/s, and half by those that live longer than 1.1 ps. These medians follow whichever modes still carry the heat, so more scattering can raise them. Those figures are of the mean over directions. In the worst one, half of the heat is carried by modes that hold 1.5% of the heat capacity, and the carriers' velocities have a median component that way of 0.90 km/s, and their lifetimes a median of 0.83 ps. In the best, those are 0.58%, 1.6 km/s and 1.1 ps.", "By frequency, in steps of 20 cm⁻¹ from zero, the shares of the heat are 25, 30, 14, 8, 9, 4, 3 and 2%, with 5% above 160. By branch, counted from the lowest at each wavevector, the first 6 carry 18, 26, 10, 7, 4 and 2%, and the other 42 together 33%.", "These are the 8 modes with the largest shares of the heat on this mesh of 441 wavevectors, each with its number of equivalent wavevectors, its frequency, speed and lifetime, and their joint share: branch 2 at q = (1/9, 0, −1/7), ×2, 17 cm⁻¹, 2.3 km/s, 30 ps, 5.4%; branch 2 at q = (0, 0, 1/7), ×2, 15 cm⁻¹, 2.5 km/s, 21 ps, 4.3%; branch 3 at q = (1/9, 0, 0), ×2, 23 cm⁻¹, 4.0 km/s, 5.8 ps, 2.9%; branch 2 at q = (1/9, 0, 0), ×2, 13 cm⁻¹, 2.2 km/s, 16 ps, 2.5%; branch 1 at q = (1/9, 1/7, −1/7), ×4, 18 cm⁻¹, 2.0 km/s, 8.2 ps, 2.0%; branch 3 at q = (0, 1/7, 0), ×2, 21 cm⁻¹, 2.7 km/s, 6.3 ps, 1.9%; branch 2 at q = (1/9, 1/7, 0), ×4, 17 cm⁻¹, 1.9 km/s, 7.7 ps, 1.8%; branch 2 at q = (1/9, 0, 1/7), ×2, 22 cm⁻¹, 2.2 km/s, 13 ps, 1.7%. The modes nearest Γ also stand for the longer waves that the mesh misses, so their shares, and those of the lowest frequencies, depend on the mesh. The four-phonon rates are sampled at random, so the lifetime and share of a mode that is scattered mostly that way can be far off.", "It would be 27% higher without four-phonon scattering, the same with one isotope of each element, and the same by relaxation times, which treat every collision as resisting the flow. Tunnelling between modes gives 53% of it, or 0.28 W/(m K), which is left out of the shares of the heat above. Our own correction for the longest sound waves, which phono3py's mesh samples poorly, gives 7% of the conductivity. In grains of 100 nm, whose walls scatter every phonon, it is 0.51 W/(m K), or 96% as much. That includes 0.28 W/(m K) of tunnelling, which was calculated again with the walls' scattering added to the modes' widths. Of the heat in those grains, tunnelling aside, half is carried below 40 cm⁻¹ and nine tenths below 128, and the lowest three branches carry 50%. With tunnelling, the conductivity within such a grain is 0.45 W/(m K) along a, 0.35 along b and 0.75 along c. Tunnelling isn't calculated again for the mean values without four-phonon scattering and with one isotope of each element, but is held at 0.28 W/(m K).", "By the fitted force constants, the lowest optical mode at Γ is 33 cm⁻¹, with 46% of its kinetic energy on Cu, 31% on La and 23% on Se (22% on Se2); and the lowest mode of the waves that double the cell, at q = (1/2, 0, 0), is 14 cm⁻¹, moving the atoms mostly along b, with 72% of its kinetic energy on La and 25% on Se (24% on Se2). Under 40 cm⁻¹ the fit can be off by tens of cm⁻¹, and can hide a weak instability. A mode can be low because its atoms are heavy, so these shares needn't show which atom is held most loosely.", "At 600 K its phonons are strongly damped. Heat then also shifts their frequencies, which is left out, and can change the value by a third or more.", "A separate calculation of its harmonic spectrum, by frozen waves, found no imaginary mode at its own wavevectors.", "The remaining notes are on the crystal's structure and ground state.", "The crystal's relaxation moved far from the starting structure.", "The crystal lies 46 meV per atom above another structure of this formula, a measured one (COD 1532579) in space group P2_1/c too but with its atoms arranged differently."]}, "run_times": {"this_property": ["Drawing of randomly displaced supercells: 2 s on 4 vCPUs (AMD EPYC).", "r²SCAN+rVV10 single point, 90 runs: from 22 s (48 atoms, 18 k-points) to 5.1 min (80 atoms, 36 k-points) on 16 vCPUs, summing to 2.5 h.", "phono3py and FourPhonon, phonon Boltzmann transport with three-phonon scattering and randomly sampled four-phonon processes, after a fit of force constants to given forces (16 atoms, 441 three-phonon q-points): 4.6 min on 16 vCPUs (AMD EPYC).", "Together these used 42 vCPU-hours."]}}